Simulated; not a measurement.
{"material": "monolayer ZrS₂ on Pd(111)", "family": "contacts to monolayer semiconductors", "design": {"channel": "ZrS2", "contact": "Pd", "face": null}, "system": "monolayer ZrS₂ on Pd(111)", "channel": "ZrS₂", "contact": "Pd", "contact_structure": "fcc", "contact_face": "(111)", "method": "One unstrained sheet on a slab of the contact, relaxed in r²SCAN+rVV10 by our DFT code, with 0.1 eV of Gaussian smearing, from a structure that the learned potential PET-MAD had chosen and relaxed. The free sheet's HSE06 band edges, with spin–orbit shifts from r²SCAN in VASP, are placed by the electrostatic potential at the sheet's innermost atoms. The values are the cells' weighted mean.", "check_against_measurements": {"summary": "Against published spectra of 18 monolayers on clean conductors (such as those of Bruix et al.), hole barriers were 0.20 eV off (root mean square, and 0.64 at worst), and the change from one channel to another 0.13 eV off, while three monolayer transistors' electron barriers (Xing et al. and Liu et al.) were 0.16 to 0.63 eV under the calculated ones. The change from one contact to another is much less sure: in those spectra it was 0.23 eV off, no better than predicting no change (0.20), and in devices, mostly of thicker flakes that were calculated as one sheet, it was 0.34 eV off against 0.42, a gain that rests on one laboratory's series, with only 5 of 14 large calculated changes measured at half their size or more. One more measured contact gave no result, as its relaxation didn't settle. A later comparison, with one spectrum each of MoSSe, WSSe, PtTe₂, phosphorene, arsenene and PbI₂ (such as that of Sakano et al.), was worse: their hole barriers were 0.38 eV off (0.73 for phosphorene), and a change of channel 0.41 eV, against 0.73 for predicting none. Beyond those, only the dichalcogenides of Mo and W, PtSe₂, InSe and GaSe were compared. The other properties, the metallic compounds and most of the other contacts weren't.", "properties": {"electron barrier": {"bar": "missed, with an error of 0.23 eV in a change of contact in spectra, against 0.20 for predicting no change, though it met the bar in devices and, over all the spectra, for a change of channel", "least_change_taken_as_resolved": "0.45 eV"}, "hole barrier": {"bar": "missed, with an error of 0.23 eV in a change of contact in spectra, against 0.20 for predicting no change, though it met the bar in devices and, over all the spectra, for a change of channel", "least_change_taken_as_resolved": "0.45 eV"}}, "failed": {"a barrier's change between two contacts, against spectra": "an error in a change of 0.23 eV, against a bar of 0.40 and 0.20 for predicting no change, though it beat that against devices"}}, "limits": "This is an ideal, clean and static contact to an undoped sheet, unlike a metal that is evaporated straight onto one. The free sheet's edges are moved rigidly, which leaves out the contact's screening of the gap and the mixing of their states. Barriers read from transistors can be far lower. Only pure Fe, Co and Ni have spin, and no charge density wave is looked for, though a contact's free top layer can relax into one. The sheet can shift one thin slab's work function by up to about 0.3 eV.", "caution": "Some of these results are doubtful; see the notes after them.", "definitions": "The electron barrier is the sheet's conduction edge less the Fermi level, and the hole barrier the Fermi level less its valence edge. The spacing is between the two facing planes of atoms. The work of separation parts the two without letting either relax.", "free_sheet": {"structure": "1T", "lattice_A": [3.678, 3.678], "ionisation_energy_eV": 7.059, "electron_affinity_eV": 5.073}, "values": {"electron_barrier_eV": 0.598, "hole_barrier_eV": 1.388, "work_function_of_slab_underside_eV": 5.302, "vacuum_level_change_on_adding_sheet_eV": 0.163, "rigid_work_of_separation_J_per_m2": 1.555, "spacing_between_outer_planes_A": 2.004}, "cells": [{"contact_thickness": "4 planes", "contact_strains": [0.011, 0.011], "area_A2": 46.86, "weight": 0.5, "values": {"electron_barrier_eV": 0.596, "hole_barrier_eV": 1.39, "work_function_of_slab_underside_eV": 5.311, "vacuum_level_change_on_adding_sheet_eV": 0.146, "rigid_work_of_separation_J_per_m2": 1.536, "spacing_between_outer_planes_A": 2.002}, "largest_force_eV_per_A": 0.013, "structure_from_learned_potential": {"cell_A": [[7.356, 0.0, 0.0], [-3.678, 6.371, 0.0], [0.0, 0.0, 25.697]], "symbols": ["Zr", "S", "S", "Zr", "S", "S", "Zr", "S", "S", "Zr", "S", "S", "Pd", "Pd", "Pd", "Pd", "Pd", "Pd", "Pd", "Pd", "Pd", "Pd", "Pd", "Pd", "Pd", "Pd", "Pd", "Pd", "Pd", "Pd", "Pd", "Pd", "Pd", "Pd", "Pd", "Pd", "Pd", "Pd", "Pd", "Pd"], "positions_A": [[4.719, 1.221, 17.251], [4.716, 3.338, 18.698], [6.476, 2.369, 15.678], [2.876, 4.39, 17.256], [2.973, 6.565, 18.556], [4.667, 5.347, 15.679], [8.392, 1.214, 16.853], [8.375, 3.231, 18.553], [10.348, 2.296, 15.681], [6.544, 4.403, 17.241], [6.467, 6.586, 18.552], [8.395, 5.462, 15.866], [0.013, 0.012, 13.77], [2.61, 0.917, 13.775], [0.526, 2.711, 13.78], [-1.544, 4.555, 13.787], [5.239, 1.789, 13.773], [3.132, 3.667, 13.78], [1.05, 5.46, 13.641], [2.627, 5.157, 11.481], [-2.102, 6.067, 11.481], [-0.525, 1.517, 11.481], [4.729, 3.337, 11.481], [4.204, 0.607, 11.481], [2.102, 2.427, 11.481], [0.0, 4.247, 11.481], [1.576, 3.944, 9.248], [4.204, 4.854, 9.248], [5.78, 0.303, 9.248], [3.678, 2.124, 9.248], [-0.525, 5.764, 9.248], [1.051, 1.214, 9.248], [-1.051, 3.034, 9.248], [0.525, 2.73, 7.0], [3.153, 3.64, 7.0], [1.051, 5.461, 7.0], [2.627, 0.91, 7.0], [-1.576, 4.55, 7.0], [0.0, 0.0, 7.0], [5.254, 1.82, 7.0]]}, "structure_after_dft": {"cell_A": [[7.356, 0.0, 0.0], [-3.678, 6.371, 0.0], [0.0, 0.0, 25.697]], "symbols": ["Zr", "S", "S", "Zr", "S", "S", "Zr", "S", "S", "Zr", "S", "S", "Pd", "Pd", "Pd", "Pd", "Pd", "Pd", "Pd", "Pd", "Pd", "Pd", "Pd", "Pd", "Pd", "Pd", "Pd", "Pd", "Pd", "Pd", "Pd", "Pd", "Pd", "Pd", "Pd", "Pd", "Pd", "Pd", "Pd", "Pd"], "positions_A": [[4.728, 1.217, 17.304], [4.728, 3.341, 18.731], [6.466, 2.373, 15.684], [2.885, 4.397, 17.304], [2.989, 6.572, 18.568], [4.681, 5.33, 15.685], [8.403, 1.217, 16.834], [8.389, 3.227, 18.565], [10.377, 2.312, 15.688], [6.562, 4.405, 17.289], [6.47, 6.589, 18.565], [8.408, 5.466, 15.877], [0.014, 0.008, 13.766], [2.614, 0.92, 13.77], [0.524, 2.715, 13.77], [-1.539, 4.561, 13.726], [5.244, 1.784, 13.72], [3.126, 3.668, 13.722], [1.051, 5.461, 13.644], [2.627, 5.157, 11.472], [-2.102, 6.067, 11.472], [-0.525, 1.517, 11.472], [4.729, 3.337, 11.472], [4.204, 0.607, 11.472], [2.102, 2.427, 11.472], [0.0, 4.247, 11.472], [1.576, 3.944, 9.259], [4.204, 4.854, 9.259], [5.78, 0.303, 9.259], [3.678, 2.124, 9.259], [-0.525, 5.764, 9.259], [1.051, 1.214, 9.259], [-1.051, 3.034, 9.259], [0.525, 2.73, 7.02], [3.153, 3.64, 7.02], [1.051, 5.461, 7.02], [2.627, 0.91, 7.02], [-1.576, 4.55, 7.02], [0.0, 0.0, 7.02], [5.254, 1.82, 7.02]]}}, {"contact_thickness": "5 planes", "contact_strains": [0.011, 0.011], "area_A2": 46.86, "weight": 0.5, "values": {"electron_barrier_eV": 0.601, "hole_barrier_eV": 1.385, "work_function_of_slab_underside_eV": 5.293, "vacuum_level_change_on_adding_sheet_eV": 0.181, "rigid_work_of_separation_J_per_m2": 1.574, "spacing_between_outer_planes_A": 2.005}, "largest_force_eV_per_A": 0.017, "structure_from_learned_potential": {"cell_A": [[7.356, 0.0, 0.0], [-3.678, 6.371, 0.0], [0.0, 0.0, 27.928]], "symbols": ["Zr", "S", "S", "Zr", "S", "S", "Zr", "S", "S", "Zr", "S", "S", "Pd", "Pd", "Pd", "Pd", "Pd", "Pd", "Pd", "Pd", "Pd", "Pd", "Pd", "Pd", "Pd", "Pd", "Pd", "Pd", "Pd", "Pd", "Pd", "Pd", "Pd", "Pd", "Pd", "Pd", "Pd", "Pd", "Pd", "Pd", "Pd", "Pd", "Pd", "Pd", "Pd", "Pd", "Pd"], "positions_A": [[-0.278, 0.743, 19.483], [-0.18, 2.917, 20.786], [1.512, 1.701, 17.909], [-2.112, 3.946, 19.484], [-2.116, 6.065, 20.928], [-0.356, 5.093, 17.908], [3.39, 0.758, 19.469], [3.313, 2.94, 20.783], [5.241, 1.818, 18.097], [1.559, 3.937, 19.084], [1.542, 5.956, 20.782], [3.516, 5.019, 17.912], [-0.02, 0.024, 16.015], [2.66, 0.913, 16.018], [0.539, 2.741, 16.003], [-1.591, 4.519, 16.003], [5.254, 1.818, 15.872], [3.136, 3.646, 16.005], [1.052, 5.44, 16.012], [2.627, 5.157, 13.71], [-2.102, 6.067, 13.71], [-0.525, 1.517, 13.71], [4.729, 3.337, 13.71], [4.204, 0.607, 13.71], [2.102, 2.427, 13.71], [0.0, 4.247, 13.71], [1.576, 3.944, 11.47], [4.204, 4.854, 11.47], [5.78, 0.303, 11.47], [3.678, 2.124, 11.47], [-0.525, 5.764, 11.47], [1.051, 1.214, 11.47], [-1.051, 3.034, 11.47], [0.525, 2.73, 9.247], [3.153, 3.64, 9.247], [1.051, 5.461, 9.247], [2.627, 0.91, 9.247], [-1.576, 4.55, 9.247], [0.0, 0.0, 9.247], [5.254, 1.82, 9.247], [-0.525, 1.517, 7.0], [2.102, 2.427, 7.0], [0.0, 4.247, 7.0], [-2.102, 6.067, 7.0], [4.729, 3.337, 7.0], [2.627, 5.157, 7.0], [4.204, 0.607, 7.0]]}, "structure_after_dft": {"cell_A": [[7.356, 0.0, 0.0], [-3.678, 6.371, 0.0], [0.0, 0.0, 27.928]], "symbols": ["Zr", "S", "S", "Zr", "S", "S", "Zr", "S", "S", "Zr", "S", "S", "Pd", "Pd", "Pd", "Pd", "Pd", "Pd", "Pd", "Pd", "Pd", "Pd", "Pd", "Pd", "Pd", "Pd", "Pd", "Pd", "Pd", "Pd", "Pd", "Pd", "Pd", "Pd", "Pd", "Pd", "Pd", "Pd", "Pd", "Pd", "Pd", "Pd", "Pd", "Pd", "Pd", "Pd", "Pd"], "positions_A": [[-0.265, 0.754, 19.518], [-0.171, 2.924, 20.797], [1.534, 1.696, 17.911], [-2.102, 3.948, 19.519], [-2.105, 6.068, 20.951], [-0.357, 5.098, 17.91], [3.407, 0.761, 19.515], [3.328, 2.944, 20.796], [5.252, 1.822, 18.096], [1.572, 3.945, 19.084], [1.559, 5.965, 20.796], [3.538, 5.037, 17.912], [-0.026, 0.023, 15.948], [2.66, 0.922, 15.949], [0.541, 2.735, 15.985], [-1.583, 4.518, 15.946], [5.255, 1.821, 15.862], [3.142, 3.653, 15.986], [1.046, 5.445, 15.987], [2.627, 5.157, 13.693], [-2.102, 6.067, 13.693], [-0.525, 1.517, 13.693], [4.729, 3.337, 13.693], [4.204, 0.607, 13.693], [2.102, 2.427, 13.693], [0.0, 4.247, 13.693], [1.576, 3.944, 11.474], [4.204, 4.854, 11.474], [5.78, 0.303, 11.474], [3.678, 2.124, 11.474], [-0.525, 5.764, 11.474], [1.051, 1.214, 11.474], [-1.051, 3.034, 11.474], [0.525, 2.73, 9.265], [3.153, 3.64, 9.265], [1.051, 5.461, 9.265], [2.627, 0.91, 9.265], [-1.576, 4.55, 9.265], [0.0, 0.0, 9.265], [5.254, 1.82, 9.265], [-0.525, 1.517, 7.031], [2.102, 2.427, 7.031], [0.0, 4.247, 7.031], [-2.102, 6.067, 7.031], [4.729, 3.337, 7.031], [2.627, 5.157, 7.031], [4.204, 0.607, 7.031]]}}], "notes_on_the_results": {"notes": ["the sheet is chemically bound, by over 1 J/m², so mixed states may lie in its gap, and the barriers only say where the free sheet's edges would lie"]}, "run_times": ["starting structure from the learned potential PET-MAD, 2 runs (40 to 47 atoms): 57 to 60 s each on 16 vCPUs (AMD EPYC).", "r²SCAN+rVV10 relaxation in our DFT code, 2 runs (40 to 47 atoms): 172 to 258 s each on 16 vCPUs (Intel Xeon).", "r²SCAN+rVV10 single point in our DFT code, 2 runs (40 to 47 atoms): 419 to 711 s each on 16 vCPUs (Intel Xeon).", "r²SCAN+rVV10 single points on the whole and its two parts in our DFT code, 2 runs (40 to 47 atoms): 59 to 93 s each on 16 vCPUs (AMD EPYC, Intel Xeon)."]}